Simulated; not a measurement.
{"formula": "Ba6Bi2Te3O18", "space_group": "Immm", "property": "dielectric response", "method": {"name": "r²SCAN perturbation theory, at 0 K", "program": "dft", "known_error": "In our tests of r²SCAN on salts of Pb or Bi, without spin–orbit coupling, no electronic permittivity under 10 was compared with a measurement."}, "notes": ["The indices and the reflectance, at normal incidence, hold well below the gap and above the vibrations, and the polarisability is by Clausius and Mossotti's relation. A single permittivity is a mean over directions, and the single index and the reflectance follow from the mean electronic permittivity. The principal indices are listed lowest first, and the birefringence is their spread.", "Tensors have x along a and y in the plane of a and b, and a Born tensor is that of the atom at its site's listed position, with a row for each direction of the field. An element's sites are numbered in the structure's order.", "The listed frequencies are harmonic, at Γ and transverse, with each degenerate set given once, and a negative one is imaginary. Stability away from Γ wasn't calculated.", "The remaining notes are on the crystal's structure and ground state.", "With spin–orbit coupling a gap in r²SCAN is usually too narrow, so it needn't be nearer the real one than the gap without."], "structure": {"cell": {"a": 6.003, "b": 8.519, "c": 18.053}, "sites": [["Ba", "4g", 0, 0.2776, 0], ["Ba", "8l", 0, 0.2329, 0.3467], ["Bi", "4i", 0, 0, 0.1664], ["Te", "2b", 0, 0.5, 0.5], ["Te", "4j", 0.5, 0, 0.3314], ["O", "4h", 0, 0.278, 0.5], ["O", "8l", 0, 0.2699, 0.1685], ["O", "8m", 0.2699, 0, 0.0771], ["O", "8m", 0.2713, 0, 0.2555], ["O", "8m", 0.275, 0, 0.4058]], "relaxed_in": "r²SCAN", "starting_structure": "a calculated one from the Materials Project"}, "values": {"static_permittivity": null, "electronic_permittivity": 4.41, "ionic_permittivity": null, "refractive_index": 2.1, "principal_refractive_indices": [2.088, 2.101, 2.112], "birefringence": 0.025, "reflectance_below_the_gap": 0.126, "electronic_polarisability_Å3_per_formula_unit": 58.6, "static_permittivity_tensor": null, "electronic_permittivity_tensor": [[4.46, 0, 0], [0, 4.41, 0], [0, 0, 4.36]], "born_charges_e": [{"site": "Ba1", "mean": 2.81, "tensor": [[2.53, 0, 0], [0, 2.73, 0], [0, 0, 3.18]]}, {"site": "Ba2", "mean": 2.72, "tensor": [[2.85, 0, 0], [0, 2.76, 0.2], [0, 0.28, 2.54]]}, {"site": "Bi", "mean": 5.15, "tensor": [[5.33, 0, 0], [0, 5.15, 0], [0, 0, 4.96]]}, {"site": "Te1", "mean": 5.82, "tensor": [[6.53, 0, 0], [0, 4.13, 0], [0, 0, 6.81]]}, {"site": "Te2", "mean": 5.67, "tensor": [[5.47, 0, 0], [0, 6.51, 0], [0, 0, 5.02]]}, {"site": "O1", "mean": -2.12, "tensor": [[-2.07, 0, 0], [0, -1.84, 0], [0, 0, -2.47]]}, {"site": "O2", "mean": -2.61, "tensor": [[-1.73, 0, 0], [0, -4.52, -0.02], [0, -0.39, -1.58]]}, {"site": "O3", "mean": -2.63, "tensor": [[-3.17, 0, 1.47], [0, -1.59, 0], [1.45, 0, -3.15]]}, {"site": "O4", "mean": -2.55, "tensor": [[-3.18, 0, -1.48], [0, -1.71, 0], [-1.13, 0, -2.75]]}, {"site": "O5", "mean": -2.13, "tensor": [[-2.04, 0, -0.23], [0, -2.25, 0], [0.05, 0, -2.1]]}], "infrared_active_frequencies_cm-1": [58, 63, 71, 72, 89, 92, 104, 106, 113, 115, 129, 132, 137, 139, 148, 172, 218, 230, 248, 265, 328, 342, 345, 348, 354, 396, 416, 419, 524, 530, 544, 597, 633, 642, 684, 692, 716], "permittivity_that_each_adds": null, "other_optical_frequencies_cm-1": [-70, -69, -68, 45, 53, 62, 71, 77, 77, 80, 91, 93, 94, 100, 101, 101, 114, 122, 124, 132, 139, 150, 158, 233, 242, 250, 255, 262, 343, 355, 362, 362, 363, 365, 372, 374, 421, 439, 487, 528, 565, 584, 589, 633, 683, 690, 711], "highest_polar_longitudinal_frequency_cm-1": 718}, "ground_state": {"method": "r²SCAN", "program": "dft", "energy_above_hull_meV_per_atom": 0, "magnetic_order": "none"}, "notes_on_the_results": {"notes": ["The static permittivity is too unsure to count as a result. A vibration at Γ is imaginary, at 70i cm⁻¹, so in r²SCAN the crystal would distort, unless zero-point motion or heat holds it. The ions' response holds only at a minimum. Moving the atoms along the vibration at 70i cm⁻¹ would lower the space group to C2/m. As calculated, the static permittivity would be 34.5 along a, 29.6 along b and 24.7 along c, with a mean of 29.6.", "The lowest optical vibration's kinetic energy is 99% O, and the highest one's 95% O.", "By site, the lowest vibration's kinetic energy is 56% O3 and 33% O4.", "The structure's symmetry forbids piezoelectricity.", "The remaining notes are on the crystal's structure and ground state.", "Without spin–orbit coupling, a wide gap in r²SCAN of an oxide of Bi is typically within about 10% of the measured edge of absorption."]}, "run_times": {"this_property": ["r²SCAN DFPT Γ-point phonons, permittivity and Born charges with their ground state (29 atoms, 24 k-points, further k-points of its own for the field's response): 2.0 min on 16 vCPUs (Intel Xeon)."]}}